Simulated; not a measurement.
{"formula": "ZrFe2SiC", "space_group": "Cmcm", "property": "band gap", "method": {"name": "HSE06, without phonons or spin–orbit coupling", "program": "dft", "known_error": "In our tests HSE06 closed several narrow gaps, of up to 0.3 eV, and an optical one of 0.75 eV. A zero can also be false where the real crystal has a lower symmetry."}, "notes": ["The remaining notes are on the crystal's structure and ground state.", "r²SCAN puts the magnetic metals Cr, Fe and Co too low in energy beside many of their compounds, so one that has been made can seem unstable, most of all where that element is among its competing phases.", "r²SCAN can give a metal moments that are too large, or that the real one lacks, and can choose the wrong order."], "values": {"band_gap_eV": 0.0}, "structure": {"cell": {"a": 3.41, "b": 10.677, "c": 6.883}, "sites": [["Zr", "4c", 0, 0.4622, 0.25], ["Fe", "8f", 0, 0.1649, 0.054], ["Si", "4c", 0, 0.738, 0.25], ["C", "4a", 0, 0, 0]], "relaxed_in": "r²SCAN", "starting_structure": "a calculated one, made by putting other elements into a structure from the Materials Project or the Crystallography Open Database and relaxing it with the learned potential PET-OMat"}, "ground_state": {"method": "r²SCAN", "program": "dft", "energy_above_hull_meV_per_atom": 99, "band_gap_eV": 0.0, "magnetic_order": "antiferromagnetic"}, "run_times": {"this_property": ["HSE06 single point with band energies, with its SCF unconverged, 2 runs (20 atoms, 72 k-points, bands at 8 k-points, spin-polarised): 5.5 to 11 min each on 16 vCPUs (AMD EPYC).", "HSE06 single point (20 atoms, 72 k-points, spin-polarised): 6.5 min on 16 vCPUs (AMD EPYC).", "HSE06 single point with band energies (20 atoms, 72 k-points, bands at 8 k-points, spin-polarised): 15 min on 16 vCPUs (AMD EPYC).", "Together these used 10 vCPU-hours."]}}